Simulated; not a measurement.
{"formula": "InAlF4", "space_group": "P4/mmm", "property": "refractive index and optical absorption", "method": {"name": "r²SCAN by independent particles, moved to HSE06's gap, without excitons, local fields, phonons or spin–orbit coupling", "program": "dft", "known_error": "In our tests on 54 crystals with direct gaps over 1.2 eV, it missed the refractive index measured below the gap by 3% on average, while Abbe numbers were about a quarter too high, and absorption near the edge was often only half the measured."}, "notes": ["The onsets share the error of HSE06's gap. In our tests on 31 oxides and halides of Zn, Cd, Ga, In, Ge, Sn or Sb, HSE06's gap was nearly always narrower than the measured one, by 0.55 eV on average.", "The remaining notes are on the crystal's structure and ground state.", "The gap of a halide in r²SCAN is typically 25 to 35% too narrow, by our tests."], "caution": "The crystal's structure or ground state is in some doubt; see the notes after the results.", "structure": {"cell": {"a": 3.636, "c": 6.336}, "sites": [["In", "1a", 0, 0, 0], ["Al", "1d", 0.5, 0.5, 0.5], ["F", "2e", 0, 0.5, 0.5], ["F", "2h", 0.5, 0.5, 0.2197]], "relaxed_in": "r²SCAN", "starting_structure": "a calculated one from the Alexandria database"}, "values": {"refractive_index_at_long_wavelengths": 1.77, "electronic_permittivity": 3.12, "refractive_index_at_589_nm": 1.83, "refractive_index_at_589_nm_by_polarisation": {"across c": 1.88, "along c": 1.72}, "birefringence_at_long_wavelengths": 0.117, "birefringence_at_589_nm": 0.154, "abbe_number": 16, "onset_of_direct_absorption_at_1_per_μm_eV": 4.14, "onset_above_band_gap_eV": 0.22, "onset_of_direct_absorption_at_10_per_μm_eV": 4.2, "direct_absorption_at_589_nm_per_μm": 0, "efficiency_of_an_ideal_solar_cell_0.5_μm_thick_by_direct_absorption_percent": 0.0}, "ground_state": {"method": "r²SCAN", "program": "dft", "energy_above_hull_meV_per_atom": 43, "magnetic_order": "none"}, "notes_on_the_results": {"notes": ["Every transition is moved up by 0.61 eV, which makes the least direct gap 4.14 eV, as in HSE06. The band gap in HSE06 is 3.92 eV, and without phonons nothing is absorbed between the two.", "The transition across r²SCAN's least direct gap, at X, is allowed: its Kane energy 2|p|²/m is 3.76 eV, as a mean over polarisations (5.6 across c and 0.00 along c).", "Some polarisation reaches 1 per μm at 4.14 eV, and at 5.61 eV all of them do, a spread of 1.46 eV. By axis, it is first reached at 4.14 eV across c and 5.61 eV along c.", "Up to 11 eV, the mean ε₂, smoothed by 0.1 eV, has peaks of 3.9 at 5.3 eV, 7.6 at 6.5 eV, 1.5 at 8.4 eV and 1.3 at 10.0 eV.", "The remaining notes are on the crystal's structure and ground state.", "Another structure of this formula, one built by analogy with a form of TlAlF₄, in space group Imma, lies 22 meV per atom below the crystal."]}, "run_times": {"this_property": ["HSE06 single point with band energies (6 atoms, 75 k-points, bands at 6 k-points): 7 s on 16 vCPUs (AMD EPYC).", "r²SCAN single point with independent-particle optics (6 atoms, 192 k-points, 48-point k-mesh for the optics, 41 bands, k·p interpolation between the k-points): 22 s on 4 vCPUs (AMD EPYC).", "r²SCAN single point with independent-particle optics (6 atoms, 192 k-points, 1 k-point for the optics, 12 empty bands): 6 s on 4 vCPUs (AMD EPYC).", "Together these used 3.7 vCPU-minutes."]}}